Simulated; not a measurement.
{"formula": "Na4CoPd3O8", "space_group": "C2/m", "property": "effective masses", "method": {"name": "r²SCAN+U without spin–orbit coupling or phonons, as the bare bands' conductivity masses, averaged over each edge's carriers at 300 K", "program": "The DFT code and BoltzTraP2 26.3.1", "known_error": "We have no test on magnets, whose masses depend strongly on the functional and the U."}, "notes": ["A carrier's mass is the harmonic mean over directions.", "The distance to the next band is the least at one k-point, among the states within 0.1 eV of the edge.", "A density-of-states mass is that of one band with both spins which would hold as many carriers.", "The moments are held in their order, which a real crystal may have lost at 300 K. Another order, even of nearly the same energy, can halve or double a heavy mass.", "The calculated cell is nearly 2 copies of a smaller one. That folds the bands, so the next band can be the same one, brought from another wavevector.", "These masses can depend strongly on the U, and with the same U two codes differed by a quarter in one of our tests. Real carriers in such a crystal may hop as small polarons, which are left out.", "The remaining notes are on the crystal's structure and ground state.", "In our tests on oxides, the gap in r²SCAN with a U missed measured ones by 0.5 eV on average, and was about as often too wide as too narrow.", "r²SCAN+U can choose the wrong magnetic order, or give one to a crystal that really has none."], "caution": "Some of these results are doubtful; see the notes after them.", "structure": {"cell": {"a": 11.6, "b": 5.905, "c": 5.955, "beta": 116.06}, "sites": [["Na", "2a", 0, 0, 0], ["Na", "2b", 0, 0.5, 0], ["Na", "4f", 0.25, 0.25, 0.5], ["Co", "2c", 0, 0, 0.5], ["Pd", "2d", 0, 0.5, 0.5], ["Pd", "4e", 0.25, 0.25, 0], ["O", "4i", 0.1824, 0, 0.7431], ["O", "4i", 0.3098, 0, 0.2569], ["O", "8j", 0.0331, 0.2375, 0.3212]], "relaxed_in": "r²SCAN+U (U = 2.3 eV on Co)", "starting_structure": "a calculated one from the Alexandria database"}, "values": {"electron_mass_mₑ": 0.92, "electron_masses_by_direction_mₑ": {"at 18° from [101]": 0.5, "at 20° from [10−1]": 1.2, "along b": 2.5}, "electron_density_of_states_mass_mₑ": 0.64, "effective_density_of_conduction_states_at_300_K_per_cm3": 1.3e+19, "distance_to_the_next_conduction_band_of_its_spin_eV": 0.75, "distance_to_the_conduction_bottom_of_the_other_spin_eV": 0.59, "hole_mass_mₑ": 2.6, "hole_masses_by_direction_mₑ": {"at 30° from the normal to the ab plane": 1.7, "along b": 1.9, "at 9° from [10−1]": 20}, "hole_density_of_states_mass_mₑ": 2.4, "effective_density_of_valence_states_at_300_K_per_cm3": 9.3e+19, "distance_to_the_next_valence_band_of_its_spin_eV": 0.13, "distance_to_the_valence_top_of_the_other_spin_eV": 0.06}, "ground_state": {"method": "r²SCAN+U", "program": "dft", "energy_above_hull_meV_per_atom": 88, "magnetic_order": "ferromagnetic", "kind_of_order_is_decided_in_this_method": false}, "notes_on_the_results": {"notes": ["The gap of these bands, 0.50 eV, is well under HSE06's, 1.55, but HSE06 can overstate the gaps of such compounds, so either may be the nearer.", "The real crystal may be a metal, without these band edges.", "The remaining notes are on the crystal's structure and ground state.", "The magnetic order is undecided, since the lowest states are too close to rank with confidence.", "The gap depends on the order: in r²SCAN+U and on the same k-points, another state, with opposed spins and no net moment, has a gap that is 0.18 eV wider."]}, "run_times": {"this_property": ["r²SCAN+U single point with band energies, 5 runs (16 atoms, 240 k-points, spin-polarised): from 35 s (bands at 198 k-points) to 72 s (bands at 320 k-points) on 16 vCPUs (Intel Xeon), summing to 4.2 min.", "BoltzTraP2, band interpolation and Boltzmann transport (16 atoms, 8 bands, 541 irreducible k-points): 15 s on 4 vCPUs (AMD EPYC).", "Together these used 67 vCPU-minutes."]}}